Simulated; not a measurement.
{"material": "amorphous Al₀.₅B₀.₅O₀.₃₃N₀.₇₈ on GaN", "family": "amorphous insulators on GaN and silicon carbide", "design": {"channel": "GaN", "host": "Al", "guest": "B", "share": 0.5, "nitrogen": 0.7}, "what": "one periodic stack of amorphous Al₀.₅B₀.₅O₀.₃₃N₀.₇₈ and GaN(0001), with two interfaces", "formula": "Al37Ga120B37H18N182O27", "method": "Quenched from the melt with the learned potential PET-MAD, and partly relaxed in r²SCAN with the channel's inner planes held. The barriers use this stack's line-up, HSE06 edges for the channel, and dielectric-dependent PBE0 edges for the vibrating glass. The channel is two mirrored halves, whose backs are capped with hydrogen and face each other across a gap.", "check_against_measurements": {"summary": "Barriers for holes were compared with 18 photoemission values from three groups, mostly of simple oxides on GaN. A change of insulator within one group's values was 0.63 eV off, against 1.03 eV for predicting no change, but among the metal oxides alone it was hardly better than predicting no change. Barriers for electrons failed the same check (1.6 eV off, no better than no change), and oxynitrides, the interface's own dipole and the other properties are unchecked.", "properties": {"barrier for holes": {"bar": "missed, with an error in a change of 0.63 eV, where 0.5 was allowed and predicting no change gives 1.03", "least_change_taken_as_resolved": "0.65 eV"}}, "failed": {"barrier for electrons": "an error in a change of 1.63 eV, against a bar of 0.50 and 1.60 for predicting no change"}}, "known_limit": "Against 12 measured cases on GaN and SiC, ten of this method's conduction edges were within about 0.8 eV, as often high as low. MgO's was about 3 eV too low, and that of an oxide of Al and Ti 1.5 eV too high. So a change in the barrier for electrons between insulators was no better than predicting none.", "caveats": ["By our own rule, a cell is partly crystallised if its cations' strongest Bragg peak is over half a perfect crystal's. Glassy ones have 0.15 to 0.4 of it, and some lie between.", "The hybrid's gaps of these glasses can miss those of real films by about 2 eV either way. Silica's is 9.9 eV against a measured 8.9 (Afanas'ev and Stesmans, 2000), and MgO's barriers on GaN are 2.3 eV for holes and 0.1 for electrons, against a measured 1.2 and 2.8 (Supardan and colleagues, 2019)."], "quench_ps": 13.8, "partly_crystallised": false, "strongest_bragg_peak_of_the_cations": 0.131, "barriers_ev": {"electrons": 2.429, "holes": -0.316}, "r2scan_gap_at_one_k_point_ev": 0.274, "largest_force_left_ev_angstrom": 0.11, "structure_from_learned_potential": {"lattice_angstrom": [[9.567, 5.524, 0.0], [-9.567, 5.524, 0.0], [0.0, 0.0, 47.477]], "sites_fractional": [["Ga", 0.0062, 0.5137, 0.5923], ["Ga", 0.1758, 0.8487, 0.5914], ["Ga", 0.9934, 0.9934, 0.5933], ["Ga", 0.1619, 0.3303, 0.5941], ["Ga", 0.3266, 0.6616, 0.5893], ["Ga", 0.3346, 0.1745, 0.5902], ["Ga", 0.4929, 0.5006, 0.5905], ["Ga", 0.662, 0.831, 0.5897], ["Ga", 0.5066, 0.0121, 0.5909], ["Ga", 0.672, 0.3417, 0.5899], ["Ga", 0.8294, 0.6645, 0.5889], ["Ga", 0.841, 0.1719, 0.5883], ["N", 0.1701, 0.6768, 0.5777], ["N", 0.3421, 0.0119, 0.5774], ["N", 0.1607, 0.1626, 0.5787], ["N", 0.3245, 0.4968, 0.5766], ["N", 0.4942, 0.8351, 0.5791], ["N", 0.5019, 0.3387, 0.577], ["N", 0.661, 0.664, 0.5765], ["N", 0.8322, 0.9982, 0.5769], ["N", 0.6722, 0.1737, 0.5763], ["N", 0.8398, 0.5026, 0.5762], ["N", 0.0002, 0.8347, 0.5776], ["N", 0.0049, 0.3449, 0.5785], ["Ga", 0.1665, 0.6678, 0.5362], ["Ga", 0.3346, 0.0016, 0.5362], ["Ga", 0.165, 0.1658, 0.5371], ["Ga", 0.3318, 0.4987, 0.536], ["Ga", 0.4993, 0.8338, 0.5364], ["Ga", 0.5004, 0.3341, 0.5361], ["Ga", 0.6657, 0.6657, 0.5358], ["Ga", 0.8341, 0.9994, 0.5361], ["Ga", 0.6674, 0.1678, 0.5358], ["Ga", 0.8346, 0.4999, 0.5357], ["Ga", 0.0002, 0.8342, 0.5366], ["Ga", 0.0019, 0.3361, 0.5368], ["N", 0.0, 0.5, 0.5228], ["N", 0.1667, 0.8333, 0.5228], ["N", 0.0, 0.0, 0.5228], ["N", 0.1667, 0.3333, 0.5228], ["N", 0.3333, 0.6667, 0.5228], ["N", 0.3333, 0.1667, 0.5228], ["N", 0.5, 0.5, 0.5228], ["N", 0.6667, 0.8333, 0.5228], ["N", 0.5, 0.0, 0.5228], ["N", 0.6667, 0.3333, 0.5228], ["N", 0.8333, 0.6667, 0.5228], ["N", 0.8333, 0.1667, 0.5228], ["Ga", 0.0, 0.5, 0.4816], ["Ga", 0.1667, 0.8333, 0.4816], ["Ga", 0.0, 0.0, 0.4816], ["Ga", 0.1667, 0.3333, 0.4816], ["Ga", 0.3333, 0.6667, 0.4816], ["Ga", 0.3333, 0.1667, 0.4816], ["Ga", 0.5, 0.5, 0.4816], ["Ga", 0.6667, 0.8333, 0.4816], ["Ga", 0.5, 0.0, 0.4816], ["Ga", 0.6667, 0.3333, 0.4816], ["Ga", 0.8333, 0.6667, 0.4816], ["Ga", 0.8333, 0.1667, 0.4816], ["N", 0.1667, 0.6667, 0.4681], ["N", 0.3333, 1.0, 0.4681], ["N", 0.1667, 0.1667, 0.4681], ["N", 0.3333, 0.5, 0.4681], ["N", 0.5, 0.8333, 0.4681], ["N", 0.5, 0.3333, 0.4681], ["N", 0.6667, 0.6667, 0.4681], ["N", 0.8333, 1.0, 0.4681], ["N", 0.6667, 0.1667, 0.4681], ["N", 0.8333, 0.5, 0.4681], ["N", 0.0, 0.8333, 0.4681], ["N", 1.0, 0.3333, 0.4681], ["Ga", 0.1667, 0.6667, 0.4269], ["Ga", 0.3333, 1.0, 0.4269], ["Ga", 0.1667, 0.1667, 0.4269], ["Ga", 0.3333, 0.5, 0.4269], ["Ga", 0.5, 0.8333, 0.4269], ["Ga", 0.5, 0.3333, 0.4269], ["Ga", 0.6667, 0.6667, 0.4269], ["Ga", 0.8333, 1.0, 0.4269], ["Ga", 0.6667, 0.1667, 0.4269], ["Ga", 0.8333, 0.5, 0.4269], ["Ga", 0.0, 0.8333, 0.4269], ["Ga", 1.0, 0.3333, 0.4269], ["N", 0.0, 0.5, 0.4134], ["N", 0.1667, 0.8333, 0.4134], ["N", 0.0, 0.0, 0.4134], ["N", 0.1667, 0.3333, 0.4134], ["N", 0.3333, 0.6667, 0.4134], ["N", 0.3333, 0.1667, 0.4134], ["N", 0.5, 0.5, 0.4134], ["N", 0.6667, 0.8333, 0.4134], ["N", 0.5, 0.0, 0.4134], ["N", 0.6667, 0.3333, 0.4134], ["N", 0.8333, 0.6667, 0.4134], ["N", 0.8333, 0.1667, 0.4134], ["Ga", 0.0, 0.5, 0.3722], ["Ga", 0.1667, 0.8333, 0.3722], ["Ga", 0.0, 0.0, 0.3722], ["Ga", 0.1667, 0.3333, 0.3722], ["Ga", 0.3333, 0.6667, 0.3722], ["Ga", 0.3333, 0.1667, 0.3722], ["Ga", 0.5, 0.5, 0.3722], ["Ga", 0.6667, 0.8333, 0.3722], ["Ga", 0.5, 0.0, 0.3722], ["Ga", 0.6667, 0.3333, 0.3722], ["Ga", 0.8333, 0.6667, 0.3722], ["Ga", 0.8333, 0.1667, 0.3722], ["N", 0.1667, 0.6667, 0.3587], ["N", 0.3333, 1.0, 0.3587], ["N", 0.1667, 0.1667, 0.3587], ["N", 0.3333, 0.5, 0.3587], ["N", 0.5, 0.8333, 0.3587], ["N", 0.5, 0.3333, 0.3587], ["N", 0.6667, 0.6667, 0.3587], ["N", 0.8333, 1.0, 0.3587], ["N", 0.6667, 0.1667, 0.3587], ["N", 0.8333, 0.5, 0.3587], ["N", 0.0, 0.8333, 0.3587], ["N", 1.0, 0.3333, 0.3587], ["H", 0.3333, 1.0, 0.3372], ["H", 0.1667, 0.1667, 0.3372], ["H", 0.3333, 0.5, 0.3372], ["H", 0.5, 0.8333, 0.3372], ["H", 0.6667, 0.6667, 0.3372], ["H", 0.6667, 0.1667, 0.3372], ["H", 0.8333, 0.5, 0.3372], ["H", 0.0, 0.8333, 0.3372], ["H", 1.0, 0.3333, 0.3372], ["Ga", 0.0014, 0.5011, 0.0026], ["Ga", 0.1712, 0.8273, 0.998], ["Ga", 0.0005, 0.002, 0.998], ["Ga", 0.1676, 0.3349, 0.9997], ["Ga", 0.3363, 0.663, 0.9984], ["Ga", 0.3305, 0.1625, 0.0008], ["Ga", 0.4969, 0.4905, 0.0005], ["Ga", 0.6673, 0.831, 0.0005], ["Ga", 0.5037, 0.0062, 0.9999], ["Ga", 0.6638, 0.3283, 0.0034], ["Ga", 0.8295, 0.66, 0.0014], ["Ga", 0.8289, 0.1645, 0.0049], ["N", 0.1704, 0.664, 0.0136], ["N", 0.3314, 0.9948, 0.0125], ["N", 0.1628, 0.165, 0.0133], ["N", 0.3343, 0.4975, 0.0139], ["N", 0.5017, 0.836, 0.0123], ["N", 0.4978, 0.3278, 0.0149], ["N", 0.6644, 0.6614, 0.0135], ["N", 0.8332, 0.9975, 0.014], ["N", 0.6638, 0.1645, 0.0165], ["N", 0.8333, 0.4984, 0.0155], ["N", 0.0011, 0.8307, 0.0102], ["N", 0.0007, 0.3331, 0.0141], ["Ga", 0.1682, 0.667, 0.0548], ["Ga", 0.3332, 0.9992, 0.0544], ["Ga", 0.1658, 0.1665, 0.0545], ["Ga", 0.3333, 0.4999, 0.0547], ["Ga", 0.5001, 0.8338, 0.0542], ["Ga", 0.4994, 0.3329, 0.0555], ["Ga", 0.6659, 0.6657, 0.055], ["Ga", 0.8336, 0.9988, 0.0552], ["Ga", 0.6655, 0.166, 0.0565], ["Ga", 0.8335, 0.4998, 0.056], ["Ga", 0.001, 0.8337, 0.0538], ["Ga", 0.0014, 0.3339, 0.0554], ["N", 0.0, 0.5, 0.0682], ["N", 0.1667, 0.8333, 0.0682], ["N", 0.0, 0.0, 0.0682], ["N", 0.1667, 0.3333, 0.0682], ["N", 0.3333, 0.6667, 0.0682], ["N", 0.3333, 0.1667, 0.0682], ["N", 0.5, 0.5, 0.0682], ["N", 0.6667, 0.8333, 0.0682], ["N", 0.5, 0.0, 0.0682], ["N", 0.6667, 0.3333, 0.0682], ["N", 0.8333, 0.6667, 0.0682], ["N", 0.8333, 0.1667, 0.0682], ["Ga", 0.0, 0.5, 0.1094], ["Ga", 0.1667, 0.8333, 0.1094], ["Ga", 0.0, 0.0, 0.1094], ["Ga", 0.1667, 0.3333, 0.1094], ["Ga", 0.3333, 0.6667, 0.1094], ["Ga", 0.3333, 0.1667, 0.1094], ["Ga", 0.5, 0.5, 0.1094], ["Ga", 0.6667, 0.8333, 0.1094], ["Ga", 0.5, 0.0, 0.1094], ["Ga", 0.6667, 0.3333, 0.1094], ["Ga", 0.8333, 0.6667, 0.1094], ["Ga", 0.8333, 0.1667, 0.1094], ["N", 0.1667, 0.6667, 0.1229], ["N", 0.3333, 1.0, 0.1229], ["N", 0.1667, 0.1667, 0.1229], ["N", 0.3333, 0.5, 0.1229], ["N", 0.5, 0.8333, 0.1229], ["N", 0.5, 0.3333, 0.1229], ["N", 0.6667, 0.6667, 0.1229], ["N", 0.8333, 1.0, 0.1229], ["N", 0.6667, 0.1667, 0.1229], ["N", 0.8333, 0.5, 0.1229], ["N", 0.0, 0.8333, 0.1229], ["N", 1.0, 0.3333, 0.1229], ["Ga", 0.1667, 0.6667, 0.1641], ["Ga", 0.3333, 1.0, 0.1641], ["Ga", 0.1667, 0.1667, 0.1641], ["Ga", 0.3333, 0.5, 0.1641], ["Ga", 0.5, 0.8333, 0.1641], ["Ga", 0.5, 0.3333, 0.1641], ["Ga", 0.6667, 0.6667, 0.1641], ["Ga", 0.8333, 1.0, 0.1641], ["Ga", 0.6667, 0.1667, 0.1641], ["Ga", 0.8333, 0.5, 0.1641], ["Ga", 0.0, 0.8333, 0.1641], ["Ga", 1.0, 0.3333, 0.1641], ["N", 0.0, 0.5, 0.1776], ["N", 0.1667, 0.8333, 0.1776], ["N", 0.0, 0.0, 0.1776], ["N", 0.1667, 0.3333, 0.1776], ["N", 0.3333, 0.6667, 0.1776], ["N", 0.3333, 0.1667, 0.1776], ["N", 0.5, 0.5, 0.1776], ["N", 0.6667, 0.8333, 0.1776], ["N", 0.5, 0.0, 0.1776], ["N", 0.6667, 0.3333, 0.1776], ["N", 0.8333, 0.6667, 0.1776], ["N", 0.8333, 0.1667, 0.1776], ["Ga", 0.0, 0.5, 0.2188], ["Ga", 0.1667, 0.8333, 0.2188], ["Ga", 0.0, 0.0, 0.2188], ["Ga", 0.1667, 0.3333, 0.2188], ["Ga", 0.3333, 0.6667, 0.2188], ["Ga", 0.3333, 0.1667, 0.2188], ["Ga", 0.5, 0.5, 0.2188], ["Ga", 0.6667, 0.8333, 0.2188], ["Ga", 0.5, 0.0, 0.2188], ["Ga", 0.6667, 0.3333, 0.2188], ["Ga", 0.8333, 0.6667, 0.2188], ["Ga", 0.8333, 0.1667, 0.2188], ["N", 0.1667, 0.6667, 0.2323], ["N", 0.3333, 1.0, 0.2323], ["N", 0.1667, 0.1667, 0.2323], ["N", 0.3333, 0.5, 0.2323], ["N", 0.5, 0.8333, 0.2323], ["N", 0.5, 0.3333, 0.2323], ["N", 0.6667, 0.6667, 0.2323], ["N", 0.8333, 1.0, 0.2323], ["N", 0.6667, 0.1667, 0.2323], ["N", 0.8333, 0.5, 0.2323], ["N", 0.0, 0.8333, 0.2323], ["N", 1.0, 0.3333, 0.2323], ["H", 0.3333, 1.0, 0.2538], ["H", 0.1667, 0.1667, 0.2538], ["H", 0.3333, 0.5, 0.2538], ["H", 0.5, 0.8333, 0.2538], ["H", 0.6667, 0.6667, 0.2538], ["H", 0.6667, 0.1667, 0.2538], ["H", 0.8333, 0.5, 0.2538], ["H", 0.0, 0.8333, 0.2538], ["H", 1.0, 0.3333, 0.2538], ["N", 0.047, 0.2385, 0.7859], ["N", 0.1842, 0.4205, 0.8945], ["B", 0.3968, 0.5454, 0.7412], ["N", 0.1203, 0.884, 0.8115], ["N", 0.2976, 0.497, 0.7627], ["O", 0.3044, 0.1678, 0.7297], ["B", 0.2204, 0.0855, 0.7509], ["N", 0.6284, 0.21, 0.674], ["N", 0.1672, 0.6083, 0.9167], ["N", 0.8311, 0.6387, 0.6275], ["O", 0.1614, 0.7932, 0.7665], ["Al", 0.3151, 0.768, 0.9374], ["Al", 0.7343, 0.713, 0.8056], ["N", 0.8454, 0.8431, 0.8331], ["N", 0.6639, 0.6765, 0.8781], ["Al", 0.3226, 0.3119, 0.9472], ["Al", 0.1455, 0.6671, 0.7424], ["Al", 0.7517, 0.9641, 0.6933], ["Al", 0.7201, 0.8486, 0.8599], ["Al", 0.5076, 0.0233, 0.6715], ["B", 0.3863, 0.3498, 0.6417], ["O", 0.0772, 0.0012, 0.7421], ["Al", 0.9886, 0.1501, 0.6488], ["B", 0.8268, 0.4655, 0.9612], ["N", 0.3364, 0.0076, 0.6726], ["B", 0.7049, 0.103, 0.6316], ["B", 0.9618, 0.2563, 0.8094], ["Al", 0.5942, 0.5311, 0.7308], ["N", 0.1395, 0.5652, 0.6816], ["Al", 0.2561, 0.1184, 0.8884], ["Al", 0.497, 0.073, 0.923], ["O", 0.0702, 0.535, 0.8671], ["B", 0.6888, 0.1949, 0.9542], ["N", 0.6514, 0.4418, 0.9059], ["N", 0.9616, 0.0028, 0.9573], ["N", 0.4452, 0.1781, 0.9007], ["N", 0.4319, 0.4803, 0.6288], ["Al", 0.902, 0.996, 0.8091], ["N", 0.5694, 0.9244, 0.6972], ["N", 0.6622, 0.8126, 0.6289], ["B", 0.0302, 0.5094, 0.7944], ["N", 0.5049, 0.0913, 0.7446], ["N", 0.2666, 0.1081, 0.7795], ["B", 0.0171, 0.9442, 0.6622], ["O", 0.1263, 0.2844, 0.6312], ["N", 0.4523, 0.6031, 0.9127], ["N", 0.9388, 0.9583, 0.6359], ["B", 0.2632, 0.8923, 0.6535], ["B", 0.6803, 0.4374, 0.8232], ["O", 0.8405, 0.2944, 0.7374], ["N", 0.5689, 0.0755, 0.6314], ["N", 0.3951, 0.4614, 0.7177], ["O", 0.0582, 0.591, 0.6326], ["Al", 0.888, 0.4077, 0.8492], ["B", 0.5741, 0.1906, 0.8088], ["O", 0.5484, 0.0793, 0.9624], ["O", 0.0056, 0.7602, 0.9195], ["N", 0.2954, 0.3349, 0.8107], ["N", 0.8309, 0.2496, 0.8671], ["Al", 0.8844, 0.8618, 0.7443], ["O", 0.0651, 0.2668, 0.7235], ["N", 0.9935, 0.61, 0.7177], ["N", 0.966, 0.4897, 0.9599], ["B", 0.1379, 0.519, 0.891], ["O", 0.7491, 0.5279, 0.6712], ["B", 0.2463, 0.708, 0.6888], ["B", 0.1254, 0.7755, 0.7946], ["N", 0.3664, 0.6625, 0.9594], ["N", 0.4936, 0.4778, 0.9595], ["Al", 0.2689, 0.5203, 0.9283], ["O", 0.3508, 0.2188, 0.6294], ["B", 0.1808, 0.6206, 0.6493], ["Al", 0.7545, 0.5746, 0.8759], ["N", 0.5452, 0.3937, 0.7634], ["B", 0.8333, 0.1315, 0.8545], ["Al", 0.4616, 0.9284, 0.7275], ["N", 0.0354, 0.4836, 0.7635], ["N", 0.4698, 0.6534, 0.6669], ["O", 0.2763, 0.5831, 0.632], ["N", 0.7604, 0.4666, 0.8481], ["O", 0.9441, 0.2151, 0.9223], ["O", 0.8935, 0.4019, 0.6883], ["Al", 0.0119, 0.7317, 0.6413], ["B", 0.549, 0.0442, 0.7687], ["N", 0.7193, 0.54, 0.8006], ["O", 0.8791, 0.1382, 0.6823], ["N", 0.5355, 0.6771, 0.7382], ["B", 0.388, 0.5696, 0.643], ["Al", 0.3622, 0.5269, 0.7993], ["N", 0.5469, 0.6808, 0.8022], ["N", 0.9967, 0.8171, 0.6737], ["B", 0.0108, 0.5339, 0.6948], ["Al", 0.6352, 0.4574, 0.9441], ["N", 0.6934, 0.3369, 0.9617], ["B", 0.2311, 0.2388, 0.8358], ["Al", 0.1623, 0.5839, 0.8345], ["Al", 0.0139, 0.8588, 0.8457], ["N", 0.1182, 0.9419, 0.8795], ["N", 0.7381, 0.8117, 0.6726], ["N", 0.1562, 0.3394, 0.9583], ["Al", 0.0555, 0.658, 0.9374], ["N", 0.332, 0.6193, 0.828], ["Al", 0.42, 0.2862, 0.7922], ["B", 0.6909, 0.4726, 0.7736], ["B", 0.8702, 0.5943, 0.733], ["O", 0.1906, 0.7863, 0.96], ["N", 0.6817, 0.3642, 0.63], ["N", 0.308, 0.7466, 0.7174], ["N", 0.8122, 0.4928, 0.7553], ["Al", 0.114, 0.3651, 0.7566], ["N", 0.5528, 0.2939, 0.8183], ["O", 0.9363, 0.7128, 0.8724], ["O", 0.6002, 0.3837, 0.7133], ["Al", 0.8229, 0.7082, 0.6857], ["B", 0.8898, 0.4159, 0.7519], ["Al", 0.7158, 0.3746, 0.6898], ["Al", 0.4698, 0.7228, 0.7028], ["Al", 0.8006, 0.1518, 0.8987], ["B", 0.551, 0.3103, 0.9001], ["O", 0.3213, 0.1723, 0.9631], ["Al", 0.9801, 0.3314, 0.9507], ["B", 0.6285, 0.2358, 0.6452], ["N", 0.8372, 0.1485, 0.6287], ["O", 0.5599, 0.8152, 0.8453], ["N", 0.6927, 0.8109, 0.9598], ["B", 0.3749, 0.3954, 0.694], ["N", 0.2201, 0.228, 0.9142], ["N", 0.3662, 0.322, 0.6716], ["N", 0.799, 0.6755, 0.7259], ["B", 0.2146, 0.3119, 0.8887], ["B", 0.794, 0.8647, 0.6423], ["N", 0.879, 0.1342, 0.8252], ["B", 0.1754, 0.0242, 0.8028], ["N", 0.2727, 0.7696, 0.6611], ["B", 0.1544, 0.2255, 0.7992], ["B", 0.5488, 0.6324, 0.8934], ["B", 0.0288, 0.8113, 0.8927], ["N", 0.9856, 0.3976, 0.8156], ["B", 0.4801, 0.7157, 0.8271], ["Al", 0.6045, 0.7966, 0.77], ["O", 0.4133, 0.9025, 0.9163], ["Al", 0.525, 0.6602, 0.9478], ["N", 0.8015, 0.8629, 0.7775], ["N", 0.7969, 0.0189, 0.8756], ["O", 0.8046, 0.5826, 0.9614], ["O", 0.6859, 0.1714, 0.9234], ["B", 0.6045, 0.7458, 0.6555], ["Al", 0.2785, 0.1295, 0.6644], ["Al", 0.9198, 0.2729, 0.7068], ["N", 0.1771, 0.8876, 0.6298], ["N", 0.0944, 0.0838, 0.6752], ["N", 0.123, 0.1069, 0.8193], ["N", 0.0838, 0.6424, 0.8078], ["Al", 0.0582, 0.1586, 0.9346], ["O", 0.8661, 0.9729, 0.7201], ["N", 0.2471, 0.2538, 0.8646], ["B", 0.7515, 0.5083, 0.6407], ["N", 0.5861, 0.094, 0.7961], ["Al", 0.4889, 0.242, 0.7362], ["Al", 0.0526, 0.0989, 0.7125], ["O", 0.5388, 0.9098, 0.7611], ["O", 0.8141, 0.2014, 0.9668], ["B", 0.8262, 0.905, 0.9551]]}, "structure_after_r2scan": {"lattice_angstrom": [[9.567, 5.524, 0.0], [-9.567, 5.524, 0.0], [0.0, 0.0, 47.477]], "sites_fractional": [["Ga", 0.0048, 0.5123, 0.5927], ["Ga", 0.1743, 0.8475, 0.5916], ["Ga", 0.992, 0.9922, 0.5937], ["Ga", 0.1611, 0.3296, 0.5942], ["Ga", 0.3247, 0.6601, 0.5898], ["Ga", 0.3331, 0.1734, 0.5908], ["Ga", 0.4914, 0.4994, 0.5904], ["Ga", 0.6613, 0.8299, 0.59], ["Ga", 0.5056, 0.0112, 0.5913], ["Ga", 0.6709, 0.3412, 0.59], ["Ga", 0.8285, 0.6633, 0.5888], ["Ga", 0.8391, 0.1706, 0.5888], ["N", 0.1688, 0.6754, 0.5777], ["N", 0.3414, 0.0113, 0.5776], ["N", 0.1599, 0.1617, 0.5788], ["N", 0.3233, 0.4962, 0.5765], ["N", 0.4933, 0.8343, 0.5791], ["N", 0.5004, 0.3374, 0.577], ["N", 0.66, 0.6633, 0.5764], ["N", 0.8312, 0.9973, 0.577], ["N", 0.6711, 0.1729, 0.5764], ["N", 0.8388, 0.5012, 0.576], ["N", 0.9991, 0.8341, 0.5775], ["N", 0.0032, 0.3434, 0.5786], ["Ga", 0.1664, 0.6676, 0.5365], ["Ga", 0.3346, 0.0018, 0.5365], ["Ga", 0.1649, 0.1656, 0.5373], ["Ga", 0.3315, 0.4987, 0.5361], ["Ga", 0.4989, 0.8336, 0.5368], ["Ga", 0.5001, 0.334, 0.5363], ["Ga", 0.6656, 0.6656, 0.5359], ["Ga", 0.8341, 0.9993, 0.5363], ["Ga", 0.6673, 0.1678, 0.536], ["Ga", 0.8346, 0.4997, 0.5358], ["Ga", 0.0, 0.8344, 0.5367], ["Ga", 0.0017, 0.3361, 0.5371], ["N", 0.0, 0.5, 0.5228], ["N", 0.1667, 0.8333, 0.5228], ["N", 0.0, 0.0, 0.5228], ["N", 0.1667, 0.3333, 0.5228], ["N", 0.3333, 0.6667, 0.5228], ["N", 0.3333, 0.1667, 0.5228], ["N", 0.5, 0.5, 0.5228], ["N", 0.6667, 0.8333, 0.5228], ["N", 0.5, 0.0, 0.5228], ["N", 0.6667, 0.3333, 0.5228], ["N", 0.8333, 0.6667, 0.5228], ["N", 0.8333, 0.1667, 0.5228], ["Ga", 0.0, 0.5, 0.4816], ["Ga", 0.1667, 0.8333, 0.4816], ["Ga", 0.0, 0.0, 0.4816], ["Ga", 0.1667, 0.3333, 0.4816], ["Ga", 0.3333, 0.6667, 0.4816], ["Ga", 0.3333, 0.1667, 0.4816], ["Ga", 0.5, 0.5, 0.4816], ["Ga", 0.6667, 0.8333, 0.4816], ["Ga", 0.5, 0.0, 0.4816], ["Ga", 0.6667, 0.3333, 0.4816], ["Ga", 0.8333, 0.6667, 0.4816], ["Ga", 0.8333, 0.1667, 0.4816], ["N", 0.1667, 0.6667, 0.4681], ["N", 0.3333, 1.0, 0.4681], ["N", 0.1667, 0.1667, 0.4681], ["N", 0.3333, 0.5, 0.4681], ["N", 0.5, 0.8333, 0.4681], ["N", 0.5, 0.3333, 0.4681], ["N", 0.6667, 0.6667, 0.4681], ["N", 0.8333, 1.0, 0.4681], ["N", 0.6667, 0.1667, 0.4681], ["N", 0.8333, 0.5, 0.4681], ["N", 0.0, 0.8333, 0.4681], ["N", 1.0, 0.3333, 0.4681], ["Ga", 0.1667, 0.6667, 0.4269], ["Ga", 0.3333, 1.0, 0.4269], ["Ga", 0.1667, 0.1667, 0.4269], ["Ga", 0.3333, 0.5, 0.4269], ["Ga", 0.5, 0.8333, 0.4269], ["Ga", 0.5, 0.3333, 0.4269], ["Ga", 0.6667, 0.6667, 0.4269], ["Ga", 0.8333, 1.0, 0.4269], ["Ga", 0.6667, 0.1667, 0.4269], ["Ga", 0.8333, 0.5, 0.4269], ["Ga", 0.0, 0.8333, 0.4269], ["Ga", 1.0, 0.3333, 0.4269], ["N", 0.0, 0.5, 0.4134], ["N", 0.1667, 0.8333, 0.4134], ["N", 0.0, 0.0, 0.4134], ["N", 0.1667, 0.3333, 0.4134], ["N", 0.3333, 0.6667, 0.4134], ["N", 0.3333, 0.1667, 0.4134], ["N", 0.5, 0.5, 0.4134], ["N", 0.6667, 0.8333, 0.4134], ["N", 0.5, 0.0, 0.4134], ["N", 0.6667, 0.3333, 0.4134], ["N", 0.8333, 0.6667, 0.4134], ["N", 0.8333, 0.1667, 0.4134], ["Ga", 0.0, 0.5, 0.3722], ["Ga", 0.1667, 0.8333, 0.3722], ["Ga", 0.0, 0.0, 0.3722], ["Ga", 0.1667, 0.3333, 0.3722], ["Ga", 0.3333, 0.6667, 0.3722], ["Ga", 0.3333, 0.1667, 0.3722], ["Ga", 0.5, 0.5, 0.3722], ["Ga", 0.6667, 0.8333, 0.3722], ["Ga", 0.5, 0.0, 0.3722], ["Ga", 0.6667, 0.3333, 0.3722], ["Ga", 0.8333, 0.6667, 0.3722], ["Ga", 0.8333, 0.1667, 0.3722], ["N", 0.1667, 0.6667, 0.3587], ["N", 0.3333, 1.0, 0.3587], ["N", 0.1667, 0.1667, 0.3587], ["N", 0.3333, 0.5, 0.3587], ["N", 0.5, 0.8333, 0.3587], ["N", 0.5, 0.3333, 0.3587], ["N", 0.6667, 0.6667, 0.3587], ["N", 0.8333, 1.0, 0.3587], ["N", 0.6667, 0.1667, 0.3587], ["N", 0.8333, 0.5, 0.3587], ["N", 0.0, 0.8333, 0.3587], ["N", 1.0, 0.3333, 0.3587], ["H", 0.3333, 1.0, 0.3372], ["H", 0.1667, 0.1667, 0.3372], ["H", 0.3333, 0.5, 0.3372], ["H", 0.5, 0.8333, 0.3372], ["H", 0.6667, 0.6667, 0.3372], ["H", 0.6667, 0.1667, 0.3372], ["H", 0.8333, 0.5, 0.3372], ["H", 0.0, 0.8333, 0.3372], ["H", 1.0, 0.3333, 0.3372], ["Ga", 0.0028, 0.5019, 0.0021], ["Ga", 0.1731, 0.8276, 0.9975], ["Ga", 0.0022, 0.0026, 0.9976], ["Ga", 0.1694, 0.3353, 0.9991], ["Ga", 0.3378, 0.6632, 0.9979], ["Ga", 0.3318, 0.1628, 0.0005], ["Ga", 0.4981, 0.491, 0.0], ["Ga", 0.669, 0.8323, 0.0], ["Ga", 0.5052, 0.0068, 0.9994], ["Ga", 0.6649, 0.3286, 0.0029], ["Ga", 0.8304, 0.6607, 0.0008], ["Ga", 0.8302, 0.1651, 0.0045], ["N", 0.1716, 0.6643, 0.0135], ["N", 0.3328, 0.9951, 0.0125], ["N", 0.1638, 0.1651, 0.0133], ["N", 0.3358, 0.4978, 0.0138], ["N", 0.5033, 0.8367, 0.0122], ["N", 0.4994, 0.3284, 0.0148], ["N", 0.6656, 0.6624, 0.0135], ["N", 0.8347, 0.9983, 0.0138], ["N", 0.6651, 0.1654, 0.0164], ["N", 0.8347, 0.499, 0.0154], ["N", 0.0027, 0.8312, 0.0101], ["N", 0.0023, 0.334, 0.014], ["Ga", 0.1682, 0.6669, 0.0545], ["Ga", 0.3334, 0.9992, 0.0541], ["Ga", 0.1658, 0.1666, 0.0543], ["Ga", 0.3335, 0.4999, 0.0545], ["Ga", 0.5002, 0.834, 0.0539], ["Ga", 0.4996, 0.333, 0.0553], ["Ga", 0.666, 0.6656, 0.0547], ["Ga", 0.8336, 0.9988, 0.0549], ["Ga", 0.6655, 0.1661, 0.0563], ["Ga", 0.8335, 0.4999, 0.0558], ["Ga", 0.0011, 0.8336, 0.0535], ["Ga", 0.0015, 0.3342, 0.0552], ["N", 0.0, 0.5, 0.0682], ["N", 0.1667, 0.8333, 0.0682], ["N", 0.0, 0.0, 0.0682], ["N", 0.1667, 0.3333, 0.0682], ["N", 0.3333, 0.6667, 0.0682], ["N", 0.3333, 0.1667, 0.0682], ["N", 0.5, 0.5, 0.0682], ["N", 0.6667, 0.8333, 0.0682], ["N", 0.5, 0.0, 0.0682], ["N", 0.6667, 0.3333, 0.0682], ["N", 0.8333, 0.6667, 0.0682], ["N", 0.8333, 0.1667, 0.0682], ["Ga", 0.0, 0.5, 0.1094], ["Ga", 0.1667, 0.8333, 0.1094], ["Ga", 0.0, 0.0, 0.1094], ["Ga", 0.1667, 0.3333, 0.1094], ["Ga", 0.3333, 0.6667, 0.1094], ["Ga", 0.3333, 0.1667, 0.1094], ["Ga", 0.5, 0.5, 0.1094], ["Ga", 0.6667, 0.8333, 0.1094], ["Ga", 0.5, 0.0, 0.1094], ["Ga", 0.6667, 0.3333, 0.1094], ["Ga", 0.8333, 0.6667, 0.1094], ["Ga", 0.8333, 0.1667, 0.1094], ["N", 0.1667, 0.6667, 0.1229], ["N", 0.3333, 1.0, 0.1229], ["N", 0.1667, 0.1667, 0.1229], ["N", 0.3333, 0.5, 0.1229], ["N", 0.5, 0.8333, 0.1229], ["N", 0.5, 0.3333, 0.1229], ["N", 0.6667, 0.6667, 0.1229], ["N", 0.8333, 1.0, 0.1229], ["N", 0.6667, 0.1667, 0.1229], ["N", 0.8333, 0.5, 0.1229], ["N", 0.0, 0.8333, 0.1229], ["N", 1.0, 0.3333, 0.1229], ["Ga", 0.1667, 0.6667, 0.1641], ["Ga", 0.3333, 1.0, 0.1641], ["Ga", 0.1667, 0.1667, 0.1641], ["Ga", 0.3333, 0.5, 0.1641], ["Ga", 0.5, 0.8333, 0.1641], ["Ga", 0.5, 0.3333, 0.1641], ["Ga", 0.6667, 0.6667, 0.1641], ["Ga", 0.8333, 1.0, 0.1641], ["Ga", 0.6667, 0.1667, 0.1641], ["Ga", 0.8333, 0.5, 0.1641], ["Ga", 0.0, 0.8333, 0.1641], ["Ga", 1.0, 0.3333, 0.1641], ["N", 0.0, 0.5, 0.1776], ["N", 0.1667, 0.8333, 0.1776], ["N", 0.0, 0.0, 0.1776], ["N", 0.1667, 0.3333, 0.1776], ["N", 0.3333, 0.6667, 0.1776], ["N", 0.3333, 0.1667, 0.1776], ["N", 0.5, 0.5, 0.1776], ["N", 0.6667, 0.8333, 0.1776], ["N", 0.5, 0.0, 0.1776], ["N", 0.6667, 0.3333, 0.1776], ["N", 0.8333, 0.6667, 0.1776], ["N", 0.8333, 0.1667, 0.1776], ["Ga", 0.0, 0.5, 0.2188], ["Ga", 0.1667, 0.8333, 0.2188], ["Ga", 0.0, 0.0, 0.2188], ["Ga", 0.1667, 0.3333, 0.2188], ["Ga", 0.3333, 0.6667, 0.2188], ["Ga", 0.3333, 0.1667, 0.2188], ["Ga", 0.5, 0.5, 0.2188], ["Ga", 0.6667, 0.8333, 0.2188], ["Ga", 0.5, 0.0, 0.2188], ["Ga", 0.6667, 0.3333, 0.2188], ["Ga", 0.8333, 0.6667, 0.2188], ["Ga", 0.8333, 0.1667, 0.2188], ["N", 0.1667, 0.6667, 0.2323], ["N", 0.3333, 1.0, 0.2323], ["N", 0.1667, 0.1667, 0.2323], ["N", 0.3333, 0.5, 0.2323], ["N", 0.5, 0.8333, 0.2323], ["N", 0.5, 0.3333, 0.2323], ["N", 0.6667, 0.6667, 0.2323], ["N", 0.8333, 1.0, 0.2323], ["N", 0.6667, 0.1667, 0.2323], ["N", 0.8333, 0.5, 0.2323], ["N", 0.0, 0.8333, 0.2323], ["N", 1.0, 0.3333, 0.2323], ["H", 0.3333, 1.0, 0.2538], ["H", 0.1667, 0.1667, 0.2538], ["H", 0.3333, 0.5, 0.2538], ["H", 0.5, 0.8333, 0.2538], ["H", 0.6667, 0.6667, 0.2538], ["H", 0.6667, 0.1667, 0.2538], ["H", 0.8333, 0.5, 0.2538], ["H", 0.0, 0.8333, 0.2538], ["H", 1.0, 0.3333, 0.2538], ["N", 0.0518, 0.2414, 0.7858], ["N", 0.1876, 0.4222, 0.8941], ["B", 0.4006, 0.5481, 0.7416], ["N", 0.1245, 0.8861, 0.8112], ["N", 0.3018, 0.4994, 0.7631], ["O", 0.3072, 0.1693, 0.7294], ["B", 0.2245, 0.0867, 0.7509], ["N", 0.6299, 0.2117, 0.674], ["N", 0.1712, 0.6107, 0.9165], ["N", 0.831, 0.6369, 0.6271], ["O", 0.1634, 0.7953, 0.7661], ["Al", 0.3179, 0.7681, 0.9369], ["Al", 0.7393, 0.7145, 0.806], ["N", 0.8503, 0.8434, 0.8336], ["N", 0.6707, 0.6785, 0.8787], ["Al", 0.324, 0.3115, 0.9469], ["Al", 0.1465, 0.668, 0.7423], ["Al", 0.7516, 0.9633, 0.6942], ["Al", 0.7264, 0.8508, 0.8602], ["Al", 0.5079, 0.0252, 0.6723], ["B", 0.3873, 0.3503, 0.6419], ["O", 0.0809, 0.0029, 0.7422], ["Al", 0.9871, 0.1494, 0.6493], ["B", 0.8286, 0.4665, 0.9615], ["N", 0.3363, 0.0083, 0.672], ["B", 0.7033, 0.1033, 0.6325], ["B", 0.9666, 0.2577, 0.8094], ["Al", 0.5965, 0.5329, 0.731], ["N", 0.14, 0.563, 0.6818], ["Al", 0.2605, 0.1205, 0.8881], ["Al", 0.5005, 0.073, 0.9223], ["O", 0.0743, 0.5378, 0.8669], ["B", 0.6913, 0.1954, 0.9539], ["N", 0.6589, 0.443, 0.9061], ["N", 0.9634, 0.0046, 0.9572], ["N", 0.4504, 0.1798, 0.9003], ["N", 0.4308, 0.4795, 0.6285], ["Al", 0.907, 0.9963, 0.8097], ["N", 0.5688, 0.9242, 0.6969], ["N", 0.6619, 0.8114, 0.6291], ["B", 0.0358, 0.5121, 0.7942], ["N", 0.5105, 0.0936, 0.7442], ["N", 0.273, 0.1087, 0.7794], ["B", 0.0173, 0.9444, 0.6622], ["O", 0.1228, 0.2824, 0.631], ["N", 0.4555, 0.6045, 0.9124], ["N", 0.9376, 0.9575, 0.6358], ["B", 0.262, 0.8915, 0.6536], ["B", 0.6832, 0.4386, 0.8232], ["O", 0.8422, 0.2931, 0.7378], ["N", 0.5676, 0.0764, 0.6314], ["N", 0.3983, 0.4641, 0.7178], ["O", 0.0554, 0.5879, 0.6327], ["Al", 0.8916, 0.4095, 0.8489], ["B", 0.5806, 0.1923, 0.8088], ["O", 0.5505, 0.0792, 0.9622], ["O", 0.007, 0.7618, 0.9197], ["N", 0.2995, 0.3357, 0.8105], ["N", 0.8366, 0.2523, 0.8669], ["Al", 0.8891, 0.8631, 0.745], ["O", 0.0678, 0.2681, 0.7234], ["N", 0.9949, 0.6107, 0.7175], ["N", 0.9677, 0.4908, 0.9597], ["B", 0.1415, 0.5202, 0.8904], ["O", 0.7522, 0.5293, 0.6713], ["B", 0.2458, 0.7067, 0.689], ["B", 0.1303, 0.7781, 0.7943], ["N", 0.3689, 0.6623, 0.9591], ["N", 0.4953, 0.4772, 0.9593], ["Al", 0.2717, 0.521, 0.9273], ["O", 0.3488, 0.218, 0.6296], ["B", 0.1787, 0.6185, 0.6496], ["Al", 0.7612, 0.5767, 0.8756], ["N", 0.5476, 0.3944, 0.7635], ["B", 0.84, 0.1341, 0.8546], ["Al", 0.4629, 0.9273, 0.728], ["N", 0.0392, 0.4857, 0.7631], ["N", 0.4695, 0.6522, 0.6668], ["O", 0.2764, 0.5837, 0.6316], ["N", 0.7628, 0.4665, 0.8481], ["O", 0.9478, 0.2177, 0.9222], ["O", 0.8938, 0.4002, 0.6885], ["Al", 0.0101, 0.7285, 0.6417], ["B", 0.5561, 0.0479, 0.7683], ["N", 0.7251, 0.5416, 0.8005], ["O", 0.8774, 0.137, 0.6826], ["N", 0.5401, 0.6796, 0.7382], ["B", 0.3876, 0.569, 0.643], ["Al", 0.3671, 0.5289, 0.7995], ["N", 0.5514, 0.6817, 0.8023], ["N", 0.9963, 0.8173, 0.6736], ["B", 0.0116, 0.5317, 0.6954], ["Al", 0.6372, 0.4578, 0.9438], ["N", 0.6962, 0.3375, 0.9616], ["B", 0.2357, 0.24, 0.8354], ["Al", 0.1661, 0.5849, 0.8341], ["Al", 0.0197, 0.8598, 0.8455], ["N", 0.1241, 0.9432, 0.8795], ["N", 0.7377, 0.8108, 0.673], ["N", 0.1582, 0.3389, 0.9582], ["Al", 0.0586, 0.6597, 0.9369], ["N", 0.3368, 0.6195, 0.8285], ["Al", 0.4239, 0.2862, 0.7922], ["B", 0.6928, 0.4717, 0.7737], ["B", 0.872, 0.5935, 0.7333], ["O", 0.1937, 0.787, 0.9598], ["N", 0.6795, 0.3642, 0.63], ["N", 0.3088, 0.7454, 0.7173], ["N", 0.8137, 0.4912, 0.7553], ["Al", 0.1188, 0.368, 0.7567], ["N", 0.5563, 0.2945, 0.8181], ["O", 0.9428, 0.714, 0.8724], ["O", 0.5999, 0.3843, 0.7131], ["Al", 0.8247, 0.7086, 0.6866], ["B", 0.8922, 0.4148, 0.7522], ["Al", 0.7177, 0.3761, 0.6903], ["Al", 0.4701, 0.7218, 0.7029], ["Al", 0.8049, 0.1542, 0.8982], ["B", 0.5575, 0.312, 0.8997], ["O", 0.3216, 0.1722, 0.9631], ["Al", 0.9829, 0.3319, 0.9505], ["B", 0.6268, 0.2358, 0.6454], ["N", 0.835, 0.1468, 0.6289], ["O", 0.5659, 0.8161, 0.8457], ["N", 0.6946, 0.8108, 0.9596], ["B", 0.3769, 0.3965, 0.6944], ["N", 0.224, 0.2298, 0.9139], ["N", 0.3676, 0.3232, 0.6718], ["N", 0.801, 0.6754, 0.7264], ["B", 0.2188, 0.3136, 0.8881], ["B", 0.7933, 0.8645, 0.6428], ["N", 0.8855, 0.1358, 0.8255], ["B", 0.1807, 0.0262, 0.8025], ["N", 0.2697, 0.7677, 0.6611], ["B", 0.1576, 0.228, 0.7995], ["B", 0.5545, 0.6349, 0.8934], ["B", 0.0329, 0.8128, 0.8927], ["N", 0.9898, 0.4001, 0.8154], ["B", 0.4851, 0.716, 0.8275], ["Al", 0.6101, 0.7991, 0.7703], ["O", 0.4178, 0.9024, 0.916], ["Al", 0.527, 0.6596, 0.9474], ["N", 0.8064, 0.8648, 0.7781], ["N", 0.8033, 0.0212, 0.8759], ["O", 0.8056, 0.5832, 0.9618], ["O", 0.6887, 0.1721, 0.9234], ["B", 0.6043, 0.7445, 0.6558], ["Al", 0.2784, 0.1314, 0.6652], ["Al", 0.9201, 0.2718, 0.7072], ["N", 0.1739, 0.8854, 0.6297], ["N", 0.0931, 0.0837, 0.6754], ["N", 0.1264, 0.1082, 0.8191], ["N", 0.09, 0.6454, 0.8075], ["Al", 0.0602, 0.1586, 0.9336], ["O", 0.8683, 0.9721, 0.7205], ["N", 0.2515, 0.2553, 0.8643], ["B", 0.7509, 0.5082, 0.6409], ["N", 0.597, 0.0989, 0.7957], ["Al", 0.4914, 0.243, 0.7364], ["Al", 0.0544, 0.1002, 0.7131], ["O", 0.5447, 0.9123, 0.761], ["O", 0.8165, 0.2014, 0.9667], ["B", 0.8283, 0.9056, 0.9547]]}, "definitions": "The barrier for holes is the channel's valence edge less the insulator's, and that for electrons is the insulator's conduction edge less the channel's. By our own rule, the glass's valence edge passes over one filled level for every 20 anions, which in oxides usually puts it 0.2 to 0.7 eV under the highest, and with nitrogen can put it further. Its conduction edge passes over up to as many empty levels that are spread over fewer than ten atoms.", "run_times": ["r²SCAN and HSE06 on the channel's crystal (4 atoms): 11 s on 16 vCPUs (Intel Xeon).", "melt, quench and vibrations of the glass with PET-MAD, 6 runs (139 atoms): 1,760 to 4,435 s each on 4 vCPUs (AMD EPYC, Intel Xeon).", "r²SCAN relaxation of the glass in the DFT code, 6 runs (139 atoms): 171 to 433 s each on 16 vCPUs (AMD EPYC, Intel Xeon).", "levels of the glass in the DFT code, once with HSE06 and twice with dielectric-dependent PBE0, 6 runs (139 atoms): 123 to 656 s each on 16 vCPUs (AMD EPYC, Intel Xeon).", "melt and quench of the insulator on the channel with PET-MAD, 10 runs (331 atoms): 2,403 to 5,247 s each on 16 vCPUs (AMD EPYC).", "r²SCAN relaxation of the stack in the DFT code, 10 runs (421 atoms): 452 to 1,083 s each on 16 vCPUs (AMD EPYC, Intel Xeon)."]}